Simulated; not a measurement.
{"formula": "Mg5Ag3", "space_group": "I4/mcm", "property": "Bader charges", "method": {"name": "r²SCAN, with Bader's analysis of the density", "program": "our DFT code", "known_error": "In our tests on over 100 crystals, our DFT code's and VASP's mean charges of an element differed by 0.01 e in the median, and by about 0.3 e at most, in perchlorates, where our DFT code's match a calculation with all the electrons."}, "notes": ["Sites are numbered by element in the order of the structure's list, and are given only where an element's atoms differ by 0.05 e or more.", "A Bader charge is not an oxidation state: in a salt it's usually smaller, and in an alloy it also counts how the atoms share the space.", "Our own script averages the atoms' charges, and gives any maximum of the density on a bond between two like atoms of a non-metal or metalloid to those atoms.", "Electrons between the atoms, as in an electride, count as an atom's unless the density has a maximum there."], "caution": "The crystal's structure or ground state is in some doubt; see the notes after the results.", "values": {"mean_charges_e": {"Mg": 1.46, "Ag": -2.43}, "charges_of_unlike_sites_e": {"Mg1": 1.41, "Mg2": 1.47, "Ag1": -1.84, "Ag2": -2.73}, "mean_basin_volumes_Å3": {"Mg": 7.4, "Ag": 39.2}}, "structure": {"cell": {"a": 10.718, "c": 5.389}, "sites": [["Mg", "4b", 0, 0.5, 0.25], ["Mg", "16k", 0.0776, 0.2222, 0], ["Ag", "4a", 0, 0, 0.25], ["Ag", "8h", 0.167, 0.667, 0]], "relaxed_in": "r²SCAN", "starting_structure": "a calculated one from the Alexandria database"}, "ground_state": {"method": "r²SCAN", "program": "our DFT code", "energy_above_hull_meV_per_atom": 18, "magnetic_order": "none"}, "notes_on_the_results": {"notes": ["The remaining notes are on the crystal's structure and ground state.", "Learned potentials relaxed some other structures of this formula and put them higher, and DFT didn't calculate them, so one may still be lower."]}, "run_times": {"this_property": ["Our DFT code, r²SCAN single point with Bader charges (16 atoms, 320 k-points): 43 s on 4 vCPUs (AMD EPYC)."]}}